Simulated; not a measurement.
{"formula": "K2MnU2Se6", "space_group": "C2/m", "property": "magnetic ground state among collinear orders", "method": {"name": "r²SCAN+rVV10", "program": "dft", "known_error": "On compounds of Ce, Yb and the actinides in our tests, it told rightly whether a magnet has a net moment or is an antiferromagnet in 29 of 41, and gave moments to 30 of 43 that have no magnetic order. Its competing phases and elements may have used any of our builds. Put on one zero, their energies agreed within 0.13 meV per atom in nine of ten, but about one magnetic run in fifty ended in another state."}, "notes": ["The moments are spins alone, and a site's is that within a sphere whose radius is about 0.4 of its atom's shortest bond.", "A label such as Se1 counts that element's sites, in the structure's order.", "The values with spin–orbit coupling rest on a further run, with no atom moved and the spins started along c. All the others leave it out. A small change in an actinide's spin doesn't show that the coupling matters little.", "The polarisation is averaged over about 0.1 eV.", "A partly filled 5f shell has several states in r²SCAN, and a calculation can end in one that is up to 0.1 eV per atom above the lowest, with another gap and another ranking of the magnetic orders.", "The moments on uranium are the spins alone, without the orbital moment, which opposes the spin and is usually as large or larger. The real moments on uranium, and their order, may be quite different, or they may vanish.", "Without a U, r²SCAN+rVV10 can turn an insulating sulfide or selenide with moments into a metal, as r²SCAN did GaV₄S₈ in our tests, though most such metals had no gap in HSE06 either.", "r²SCAN+rVV10 can give a metal moments that are too large, or that the real one lacks, and can choose the wrong order."], "caution": "Some of these results are doubtful; see the notes after them.", "values": {"magnetic_order": "ferromagnetic", "kind_of_order_is_decided_in_this_method": false, "net_moment_μB_per_formula_unit": 9.0, "magnetisation_T": 0.32, "site_moments_μB": {"Mn": 4.44, "U": 2.07, "Se1": -0.06, "Se2": -0.06}, "spin_polarisation_at_fermi_level_percent": 100, "whole_band_gap_of_the_insulating_spin_eV": 2.68, "with_spin_orbit": {"sizes_of_spin_moments_μB": {"Mn": 4.44, "U": 1.92}, "net_spin_moment_μB_per_formula_unit": 8.78}, "without_it_on_the_same_k_points": {"sizes_of_spin_moments_μB": {"Mn": 4.44, "U": 2.07}, "net_spin_moment_μB_per_formula_unit": 9.0}, "list_of_orders": [{"order": "parallel spins", "energy_meV_per_magnetic_atom": 0}, {"order": "spins opposed in none of the U–U pairs at 4.06 Å, none of the Mn–U pairs at 4.08 Å and half of the Mn–Mn pairs at 8.04 Å", "energy_meV_per_magnetic_atom": 0.0}, {"order": "spins opposed in none of the U–U pairs at 4.06 Å, none of the Mn–U pairs at 4.08 Å and all of the Mn–Mn pairs at 8.04 Å", "energy_meV_per_magnetic_atom": 0.0}, {"order": "Mn opposed to U (spins opposed in none of the U–U pairs at 4.06 Å, all of the Mn–U pairs at 4.08 Å and none of the Mn–Mn pairs at 8.04 Å)", "energy_meV_per_magnetic_atom": 23}, {"order": "spins opposed in all of the U–U pairs at 4.06 Å, half of the Mn–U pairs at 4.08 Å and none of the Mn–Mn pairs at 8.04 Å", "energy_meV_per_magnetic_atom": 64}]}, "structure": {"cell": {"a": 7.065, "b": 12.218, "c": 8.044, "beta": 106.96}, "sites": [["K", "4g", 0, 0.1659, 0], ["Mn", "2c", 0, 0, 0.5], ["U", "4h", 0, 0.3337, 0.5], ["Se", "4i", 0.2582, 0, 0.3017], ["Se", "8j", 0.2316, 0.1646, 0.7019]], "relaxed_in": "r²SCAN+rVV10", "starting_structure": "a calculated one from the Alexandria database"}, "ground_state": {"method": "r²SCAN+rVV10", "program": "dft", "energy_above_hull_meV_per_atom": 31}, "notes_on_the_results": {"notes": ["By their coarse meshes of k-points, the list's energies can be several meV off.", "The magnetic order is undecided, since the lowest states are too close to rank with confidence. One of them has opposed spins and no net moment, and the values are for another.", "This is the lowest state found from 14 collinear starts. The list's distances and energies, per Mn or U atom, are from rougher runs with fewer k-points, on the structure relaxed from parallel spins. With the full k-points, and relaxed only where that promised a gain, the best other state (spins opposed in none of the U–U pairs at 4.06 Å, none of Mn–U at 4.08 Å and all of Mn–Mn at 8.04 Å) lies within 0.1 meV per Mn or U atom of it. An order that turns over less often, as with two layers up and two down, or unevenly, as with one spin in four, lies closer to parallel spins, at 0.0 meV per Mn or U atom with the full k-points, but isn't counted as the best other state. The list leaves out further states, from +22 up.", "It is a half-metal, with its gap in the minority spin. r²SCAN puts the filled 5f levels of uranium too high and the empty ones too low, which can close a gap, and then makes its magnetic order and spin polarisation unreliable."]}}